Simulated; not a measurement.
{"formula": "La3Mn2N6", "space_group": "I4/mmm", "property": "optical response and colour of a metal", "method": {"name": "r²SCAN", "program": "dft", "known_error": "In our tests on 21 metals, its reflectance near 633 nm missed the measured one by 4 percentage points in the median, but by 19 to 28 in copper, TiN and AuAl₂, and in an earlier test by 38 in VN."}, "notes": ["The spectrum is that of independent particles, without local fields or spin–orbit coupling. The free electrons' damping isn't calculated, but taken as 0.1 eV. The transitions between bands are smeared by 0.1 eV, and their lifetimes, which would smooth peaks and dips, are left out.", "A reflectance is a flat surface's at normal incidence, and the colour is that of its mirror reflection in daylight. They and ε are means over polarisations. The film is free-standing and has that mean ε, and the sunlight is AM1.5G. The sphere is far smaller than the wavelength, and a value for a range is a mean over photon energy.", "These are the figures of the magnetic order that is given, and can change much with that order. The plasma energy and colour can be far off if the moments are false. r²SCAN misplaces the f levels of La, so the transitions from or to them are unreliable.", "The lowest plasmon is taken as the first energy at which ε₁ rises through zero with an ε₂ under 2, or under 5 if that zero is sharp. The strongest peak of energy loss can lie far higher. Over 8 eV ε₁ often grazes zero, so the plasmon can be many eV wide, and another zero could have counted. Its energy hasn't been tested against measurement.", "The remaining notes are on the crystal's structure and ground state.", "r²SCAN can give a metal moments that are too large, or that the real one lacks, and can choose the wrong order."], "structure": {"cell": {"a": 3.858, "c": 20.177}, "sites": [["La", "2a", 0, 0, 0], ["La", "4e", 0, 0, 0.1798], ["Mn", "4e", 0, 0, 0.3951], ["N", "4e", 0, 0, 0.3054], ["N", "8g", 0, 0.5, 0.0868]], "relaxed_in": "r²SCAN", "starting_structure": "a calculated one from the Alexandria database"}, "values": {"unscreened_plasma_energy_of_free_electrons_eV": 2.67, "least_unscreened_plasma_energy_over_polarisations_eV": 0.26, "polarisation_of_plasmon_and_onset": "across c", "lowest_plasmon_eV": 12.28, "interband_onset_eV": null, "reflectance_percent": {"450 nm": 34, "550 nm": 33, "633 nm": 33, "650 nm": 33}, "permittivity_at_633_nm": {"ε1": 7.4, "ε2": 7.8}, "interband_ε2": {"0.5 eV": 18, "0.75 eV": 9.2, "1 eV": 3.8, "1.25 eV": 4.7, "1.5 eV": 6.2, "2 eV": 7.7, "3 eV": 6.2, "5 eV": 7.9}, "colour_CIELAB": {"L*": 64, "a*": -1, "b*": 0, "C*": 1}, "sunlight_absorbed_by_an_opaque_piece_percent": 64, "daylight_through_a_10_nm_film_percent": 47, "width_of_hyperbolic_range_eV": 0.58, "absorption_of_a_small_sphere_in_water_um2_per_um3": {"400 to 700 nm": 13, "700 to 1350 nm": 7.9}, "mean_interband_ε2_from_800_to_2500_nm": 7.4}, "ground_state": {"method": "r²SCAN", "program": "dft", "energy_above_hull_meV_per_atom": 36, "magnetic_order": "antiferromagnetic"}, "notes_on_the_results": {"notes": ["The free electrons' plasma energy is 2.67 eV (3.3 across c and 0.3 along c). The plasmon is given for light polarised across c, where the crystal conducts best. That polarisation's ε₁ first rises through zero at 1.11 eV, but with an ε₂ of 5.2 that is too damped to count as a plasmon. The lowest zero that is sharp, or has little loss, is the plasmon at 12.28 eV.", "Up to 8 eV, the mean ε₂ of the transitions between bands has local peaks of 8.2 at 2.6 eV and 8.0 at 5.0 eV. For light polarised across c, the ε₂ of the transitions between bands is already over 1 at 0.3 eV, the lowest energy that is looked at, so no onset is given. A clear window, in which it stays under 1 just above the plasmon, is looked for only where the plasmon lies under 5 eV.", "At 633 nm, depending on the polarisation, it reflects 34% across c and 32% along c, a contrast of 3 points by the unrounded values.", "Between 0.5 and 5 eV, a small sphere of it in water absorbs with its most prominent peak at 1.03 eV, where its cross-section for each volume is 13 μm² per μm³ and ε is −2.6 + 5.6i for the polarisation that absorbs most. By 5 eV that cross-section has risen further, to 39. The sphere's plasmon needs ε₁ near −3.5 and a small ε₂.", "From 0.35 eV to 0.93 eV the crystal is hyperbolic: ε₁ is negative for one polarisation and positive for another, and in both larger in size than ε₂. The loss matters least at 0.67 eV, where ε is −21 + 17i across c and 8.5 + 6.9i along c. Its lower end is set by the negative ε₁, and just beyond it ε is −67 + 67i across c. Its upper end is set by the negative ε₁, and just beyond it ε is −6.7 + 6.7i across c."]}, "run_times": {"this_property": ["r²SCAN single point with independent-particle optics (11 atoms, 675 k-points, 141 bands, k·p interpolation between the k-points, spin-polarised): 76 s on 16 vCPUs (AMD EPYC)."]}}